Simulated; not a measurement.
{"material": "amorphous SiO₂", "defect": "Au in place of Si", "method": "These results are calculated by density functional theory, in the hybrid HSE06 unless a key names another functional. The film is modelled by 6 periodic cells, with no surface, which were chosen from 12 for a low energy, a wide gap and few dangling bonds. First the learned potential PET-MAD-S 1.6 quenched them from the melt at about 80 K/ps, with springs to keep hot anions from pairing. r²SCAN then aged each by keeping whichever of over 100 local disturbances lowered it, and r²SCAN+rVV10 relaxed it to zero stress. Plain r²SCAN then relaxed its atoms once more. Each site is a random Si atom of a cell. The film only relaxes about the defect, and isn't melted or annealed with it, so an impurity that was there during growth may be bonded otherwise. Our plane-wave PAW DFT code relaxed each charge at fixed volume and spin, first in r²SCAN (500 eV) from distorted starts and from the neighbouring charges' structures, and then in HSE06 (450 eV) from the best of those, at the k-point (¼, ¼, ¼), with Γ too for the band edges. Spin–orbit coupling and zero-point motion are left out. Charged cells have Kumagai and Oba's correction, and vertical levels that of Gake et al., both in our own code, with the film's dielectric constants from perturbation theory in r²SCAN, at Γ in one to three of its cells.", "known_error": "In our tests, mostly on vacancies, H and main-group guests in oxides and nitrides, a site's thermodynamic level in HSE06 moved by 0.05 eV in VASP at the same structures (root mean square), by 0.2 in a cell four times as large, and by 0.2 with 60% more starts, which moved a mean of six sites by 0.1. Most hardly moved, and a few by 1 eV or more. Those starts moved HSE06's vertical levels by 0.4 eV, and formation energies in both HSE06 and r²SCAN by 0.2, apart from two sites in Si₃N₄. Where we compared them, HSE06's gaps of such cells lay from about 1.5 eV under measured ones (SiO₂ and AlN) to about 1 over (Nb₂O₅), so whether a level near an edge is in a real film's gap isn't settled.", "check_against_measurements": "In HSE06, eleven vertical levels in amorphous oxides were 0.9 eV from measured absorption, photoemission and detrapping energies (root mean square), which misses our bar of 0.6, though an absorption also has the attraction that these leave out. The error in a change was 1.2 eV, against 2.1 for predicting none. HSE06's thermodynamic levels in two silicate glasses failed against redox potentials in melts: under 80% of pairs were in order, and changes were worse than predicting none. A melt compensates each charge and these cells don't, and the errors follow the defect's charge, by about 1 eV for each unit.", "warnings": ["Some of these results are doubtful; see the notes after them."], "definitions": "A level is the Fermi level at which two relaxed charges are equal in energy, whatever barrier lies between them. A vertical level keeps the atoms of its first charge, and has no attraction between electron and hole. Each method's edges are its own highest filled and lowest empty levels of the same cell with nothing added. They can be tail states, and they and the film's own traps can lie on the miscoordinated atoms that a fast quench leaves. U is the level at which a charge gains an electron less that at which it loses one. It is given only at sites where every carrier is on or beside the defect, and the spin on the Au changes in both steps with no bond between anions made or broken, so its mean needn't be the difference of the mean levels. A carrier counts as spread if under about half of it lies in a sphere of 15 atoms' volume. So small a cell can't hold a shallow, hydrogen-like state. A state with no unpaired electron is spin-restricted. Each method has its own state of each charge, which is the lowest that it found, except that one with a spread carrier has to be 0.7 eV lower to count, and one with a carrier trapped elsewhere 0.5 eV. Charges that weren't tried can be lower, as the film itself can trap further carriers. A bond is any contact within 0.45 Å of the covalent radii's sum that no third atom bridges at over 80°. Formation energies have the Fermi level at the method's own valence edge, and exchange atoms with fcc Au and Si. They leave out what the glass itself gained, where undoing the defect shows a gain. If the Au held all the change, its formal valence would be the charge plus 4. An atom's spin or share is that in its Voronoi cell.", "charges_tried": ["0", "−1", "−2"], "charges_left_out_as_too_large_for_the_cell": ["−3"], "site": "6 of 6", "place_angstrom": [5.12, 0.99, 1.01], "bonds_of_the_Si_that_was_there_in_r2scan": "O at 1.61, O at 1.61, O at 1.62, O at 1.62 Å", "the_host_cells_atoms_by_number_of_bonds_in_r2scan": {"O": {"2": 72}, "Si": {"4": 36}}, "structure_before_relaxing_made_from_the_r2scan_host": {"lattice_angstrom": [[11.895, -0.315, -0.535], [-0.315, 11.763, -0.245], [-0.535, -0.245, 11.568]], "positions_angstrom": {"O1": [7.01, 2.31, 7.44], "O2": [3.79, 7.68, 5.48], "O3": [6.27, 6.72, 5.61], "O4": [5.13, 6.77, 0.76], "O5": [3.93, 9.84, 2.13], "O6": [6.2, 2.15, 0.77], "O7": [4.77, 0.91, 2.58], "O8": [8.99, 0.63, 6.83], "O9": [10.83, 5.07, 5.82], "O10": [11.4, 1.51, 8.77], "O11": [4.18, 3.23, 3.4], "O12": [0.66, 2.2, 5.0], "O13": [10.05, 10.08, 6.47], "O14": [0.04, 6.63, 8.41], "O15": [2.13, 10.5, 0.28], "O16": [8.41, 5.44, 6.81], "O17": [2.08, 1.24, 6.97], "O18": [3.14, 10.77, 6.29], "O19": [2.69, 3.73, 0.5], "O20": [10.22, 3.77, 8.01], "O21": [8.09, 3.7, -0.16], "O22": [11.34, 9.87, 0.41], "O23": [8.19, 1.07, -0.55], "O24": [7.39, 6.51, 1.95], "O25": [7.14, 1.1, 5.07], "O26": [2.71, 5.65, 10.67], "O27": [1.07, 5.8, 0.58], "O28": [11.13, 7.71, 5.82], "O29": [10.66, 0.18, 4.89], "O30": [2.34, 1.82, 2.39], "O31": [4.39, 5.68, 4.0], "O32": [10.57, 6.44, 10.13], "O33": [2.72, 7.92, 7.86], "O34": [10.15, 0.17, 10.63], "O35": [3.76, 1.35, 0.21], "O36": [8.92, 3.07, 5.81], "O37": [5.31, 3.92, 5.64], "O38": [3.78, 5.61, 7.1], "O39": [8.96, 4.37, 2.26], "O40": [5.44, 11.28, 0.52], "O41": [9.53, -0.34, 1.28], "O42": [0.64, 4.11, 9.96], "O43": [2.88, 8.02, 0.55], "O44": [6.59, 4.36, 3.34], "O45": [10.07, 8.13, 8.19], "O46": [5.7, 10.63, 5.77], "O47": [10.46, 4.79, 0.2], "O48": [4.04, 7.93, 10.1], "O49": [5.84, 2.22, 9.77], "O50": [2.49, 10.02, 9.41], "O51": [0.55, 3.34, 7.46], "O52": [8.44, 6.0, 4.28], "O53": [2.68, 3.6, 5.96], "O54": [6.37, 9.0, 1.28], "O55": [4.45, 3.1, 7.88], "O56": [3.46, 1.0, 4.77], "O57": [0.42, 8.62, 10.13], "O58": [10.0, 2.28, 0.91], "O59": [5.52, 7.82, 3.32], "O60": [1.1, 1.72, 0.12], "O61": [11.25, 7.17, 1.14], "O62": [8.12, 10.59, 4.76], "O63": [6.15, 10.86, 3.13], "O64": [8.51, 7.96, 6.07], "O65": [1.36, 9.08, 2.39], "O66": [5.13, 0.51, 7.88], "O67": [4.7, 9.65, 8.07], "O68": [0.16, 11.23, 9.79], "O69": [-0.16, 0.5, 3.05], "O70": [0.94, 11.39, 4.85], "O71": [10.65, 9.41, 2.6], "O72": [1.41, 6.48, 6.14], "Si73": [6.69, 2.12, 11.11], "Si74": [2.58, 0.16, 5.86], "Si75": [11.22, 7.31, 8.96], "Si76": [-0.22, 8.99, 2.05], "Si77": [2.59, 9.38, 1.37], "Si78": [11.45, 6.03, 0.0], "Si79": [4.05, 4.07, 6.67], "Si80": [5.48, 10.26, 1.8], "Si81": [9.93, 8.48, 6.62], "Si82": [1.14, 10.05, 10.3], "Si83": [6.65, 11.24, 4.6], "Si84": [9.39, 3.79, 0.82], "Si85": [8.01, 1.81, 6.27], "Si86": [10.57, 10.74, 1.59], "Si87": [7.88, 6.53, 5.71], "Si88": [9.61, 0.86, 0.18], "Si89": [4.62, 10.83, 6.95], "Si90": [1.51, 4.69, 11.2], "Si91": [9.32, 11.23, 5.64], "Si92": [5.01, 7.03, 4.63], "Si93": [6.11, 7.49, 1.82], "Si94": [2.91, 6.91, 6.63], "Si95": [7.85, 5.31, 2.94], "Si96": [2.47, 2.16, 0.8], "Si97": [-0.25, 3.35, 8.85], "Si98": [0.13, 0.71, 4.62], "Si99": [1.46, 2.62, 6.36], "Si100": [9.59, 4.33, 6.61], "Si101": [5.17, 4.27, 4.07], "Si102": [5.61, 2.02, 8.21], "Si103": [-0.3, 0.79, 10.53], "Si104": [3.52, 8.88, 8.88], "Si105": [3.64, 1.73, 3.36], "Si106": [3.45, 6.96, 11.27], "Si107": [-0.07, 6.61, 6.78], "Au108": [5.12, 0.99, 1.01]}}, "gap_in_hse06_ev": 7.48, "gap_in_r2scan_ev": 6.37, "levels": [{"charges": "0/−1", "above_valence_edge_in_hse06_ev": 2.21, "below_conduction_edge_in_hse06_ev": 5.28, "above_valence_edge_in_r2scan_ev": 1.69}, {"charges": "−1/−2", "above_valence_edge_in_hse06_ev": 5.77, "below_conduction_edge_in_hse06_ev": 1.71, "above_valence_edge_in_r2scan_ev": 4.72}], "vertical_levels": [{"from_charge": "0", "to_charge": "−1", "above_valence_edge_in_hse06_ev": 3.21, "below_conduction_edge_in_hse06_ev": 4.27}, {"from_charge": "−1", "to_charge": "0", "above_valence_edge_in_hse06_ev": 1.28, "below_conduction_edge_in_hse06_ev": 6.21}, {"from_charge": "−1", "to_charge": "−2", "above_valence_edge_in_hse06_ev": 8.62, "below_conduction_edge_in_hse06_ev": -1.13, "notes_on_hse06": ["Here it lies within the conduction band."]}, {"from_charge": "−2", "to_charge": "−1", "above_valence_edge_in_hse06_ev": 3.85, "below_conduction_edge_in_hse06_ev": 3.63}], "u_by_charge_in_hse06_ev": {"−1": 3.56}, "states_in_hse06": [{"charge": "0", "unpaired_electrons": 1, "carriers": "on or beside the defect", "lowest_of_the_charges_tried_at_fermi_levels": "below 2.21 eV", "formation_energy_in_r2scan_ev": 11.45, "bonds_of_the_added_Au": "O at 1.87, O at 1.89, O at 1.92, O at 1.95 Å", "atoms_with_most_spin": [{"atom": "O35", "spin": 0.38, "from_the_added_atom_angstrom": 1.9, "bonds": "Si at 1.66, Au at 1.87 Å"}, {"atom": "O40", "spin": 0.3, "from_the_added_atom_angstrom": 1.9, "bonds": "Si at 1.66, Au at 1.89 Å"}, {"atom": "Au108", "spin": 0.27}], "unpaired_electrons_tried_in_either_method": [1, 3], "starts": {"HSE06": 3, "r²SCAN": 13}, "largest_force_ev_per_angstrom": 0.034, "relaxed_positions_of_atoms_that_moved_over_0.15_angstrom": {"O1": [6.96, 2.33, 6.86], "O2": [3.69, 7.39, 5.28], "O3": [6.23, 6.6, 5.47], "O4": [5.16, 6.76, 0.6], "O5": [3.93, 9.62, 2.04], "O6": [5.82, 1.83, -0.69], "O7": [3.92, 0.43, 2.38], "O8": [9.05, 0.65, 6.58], "O10": [11.3, 1.58, 9.0], "O11": [4.76, 2.74, 3.32], "O12": [0.73, 2.14, 5.13], "O13": [10.07, 10.09, 6.28], "O14": [-0.16, 6.74, 8.51], "O17": [2.14, 1.2, 7.12], "O18": [3.35, 10.88, 6.36], "O19": [2.0, 4.27, 0.86], "O21": [7.89, 3.52, 0.15], "O23": [8.27, 0.99, -0.34], "O25": [7.35, 1.08, 4.69], "O27": [0.75, 6.3, 0.13], "O29": [10.68, 0.11, 4.63], "O30": [2.27, 2.41, 2.73], "O31": [4.46, 5.38, 3.78], "O32": [10.07, 6.77, 10.09], "O33": [2.87, 8.05, 7.68], "O34": [10.25, 0.12, 10.85], "O35": [3.66, 2.43, 0.43], "O36": [9.07, 3.1, 5.58], "O39": [9.11, 4.45, 2.28], "O40": [5.66, 11.3, 0.7], "O41": [9.68, -0.21, 1.55], "O43": [2.86, 7.99, 0.4], "O44": [6.82, 4.28, 3.49], "O45": [9.94, 8.35, 8.11], "O46": [5.92, 10.84, 5.93], "O47": [10.25, 4.87, 0.0], "O49": [6.95, 2.45, 9.3], "O51": [0.46, 3.21, 7.53], "O52": [8.51, 6.14, 4.21], "O53": [2.69, 3.57, 6.21], "O55": [4.71, 3.21, 8.02], "O57": [0.22, 8.76, 10.14], "O58": [10.11, 2.38, 0.91], "O59": [5.41, 7.65, 3.21], "O60": [1.13, 1.83, 0.35], "O61": [10.97, 7.2, 1.15], "O62": [8.14, 10.51, 4.59], "O63": [5.88, 10.76, 3.29], "O65": [1.33, 8.89, 2.29], "O66": [5.32, 0.64, 8.06], "O67": [4.79, 9.78, 8.19], "O68": [0.28, 11.4, 9.9], "O69": [0.18, 0.44, 3.05], "O70": [1.03, 11.34, 5.01], "O72": [1.38, 6.46, 6.32], "Si73": [6.81, 2.02, 10.84], "Si75": [10.98, 7.49, 8.97], "Si78": [11.08, 6.23, -0.15], "Si85": [8.12, 1.83, 5.92], "Si86": [10.72, 10.77, 1.69], "Si88": [9.71, 0.9, 0.35], "Si89": [4.8, 10.98, 7.09], "Si90": [1.24, 4.97, 11.14], "Si91": [9.34, 11.21, 5.42], "Si92": [4.95, 6.78, 4.47], "Si96": [2.19, 2.71, 1.15], "Si98": [0.28, 0.66, 4.65], "Si99": [1.49, 2.56, 6.51], "Si101": [5.33, 4.05, 4.05], "Si102": [5.94, 2.14, 8.08], "Si103": [-0.24, 0.88, 10.73], "Au108": [4.87, 1.05, 0.79]}}, {"charge": "−1", "unpaired_electrons": 0, "carriers": "on or beside the defect", "lowest_of_the_charges_tried_at_fermi_levels": "above 2.21 eV and below 5.77 eV", "formation_energy_in_r2scan_ev": 13.14, "correction_included_in_hse06_ev": 0.27, "bonds_of_the_added_Au": "O at 1.93, O at 1.94, O at 1.95, O at 1.96 Å", "unpaired_electrons_tried_in_either_method": [0, 2], "starts": {"HSE06": 2, "r²SCAN": 18}, "largest_force_ev_per_angstrom": 0.013, "relaxed_positions_of_atoms_that_moved_over_0.15_angstrom": {"O1": [6.92, 2.3, 6.83], "O2": [3.69, 7.36, 5.31], "O3": [6.23, 6.6, 5.49], "O5": [3.95, 9.61, 2.05], "O6": [5.85, 1.85, -0.75], "O7": [3.93, 0.46, 2.32], "O8": [9.04, 0.64, 6.56], "O10": [11.34, 1.59, 9.02], "O11": [4.79, 2.71, 3.42], "O12": [0.73, 2.14, 5.13], "O13": [10.08, 10.09, 6.22], "O14": [-0.2, 6.75, 8.52], "O17": [2.15, 1.2, 7.1], "O18": [3.33, 10.86, 6.35], "O19": [1.87, 4.32, 0.88], "O21": [7.92, 3.55, 0.11], "O23": [8.34, 1.03, -0.39], "O25": [7.37, 1.08, 4.65], "O27": [0.73, 6.37, 0.05], "O29": [10.66, 0.13, 4.6], "O30": [2.29, 2.46, 2.73], "O31": [4.47, 5.38, 3.79], "O32": [10.03, 6.84, 10.1], "O33": [2.85, 8.04, 7.7], "O34": [10.35, 0.18, 10.91], "O35": [3.81, 2.72, 0.57], "O36": [9.06, 3.1, 5.6], "O39": [9.1, 4.48, 2.27], "O40": [5.62, 11.23, 0.57], "O41": [9.7, -0.18, 1.54], "O43": [2.85, 8.01, 0.38], "O44": [6.82, 4.29, 3.52], "O45": [9.95, 8.39, 8.1], "O46": [5.9, 10.85, 5.89], "O47": [10.25, 4.91, -0.01], "O49": [7.0, 2.44, 9.26], "O51": [0.47, 3.21, 7.52], "O52": [8.52, 6.14, 4.21], "O53": [2.71, 3.57, 6.2], "O55": [4.71, 3.18, 8.03], "O57": [0.23, 8.78, 10.12], "O58": [10.12, 2.42, 0.93], "O59": [5.4, 7.65, 3.24], "O60": [1.29, 1.86, 0.32], "O61": [10.99, 7.21, 1.15], "O62": [8.12, 10.51, 4.57], "O63": [5.88, 10.79, 3.23], "O65": [1.34, 8.91, 2.29], "O66": [5.33, 0.62, 8.05], "O67": [4.8, 9.76, 8.15], "O68": [0.31, 11.42, 9.89], "O69": [0.2, 0.44, 3.04], "O70": [0.99, 11.33, 5.03], "O71": [10.77, 9.46, 2.68], "O72": [1.37, 6.45, 6.35], "Si73": [6.83, 2.03, 10.8], "Si75": [10.97, 7.53, 8.97], "Si78": [11.07, 6.27, -0.17], "Si79": [4.12, 4.07, 6.82], "Si85": [8.11, 1.81, 5.91], "Si86": [10.73, 10.79, 1.67], "Si88": [9.75, 0.94, 0.35], "Si89": [4.8, 10.97, 7.06], "Si90": [1.23, 4.99, 11.14], "Si91": [9.33, 11.21, 5.38], "Si92": [4.94, 6.77, 4.48], "Si96": [2.32, 2.8, 1.14], "Si98": [0.27, 0.66, 4.64], "Si99": [1.5, 2.56, 6.5], "Si101": [5.33, 4.04, 4.08], "Si102": [5.95, 2.11, 8.09], "Si103": [-0.15, 0.92, 10.77], "Au108": [4.88, 1.11, 0.74]}}, {"charge": "−2", "unpaired_electrons": 1, "carriers": "on or beside the defect", "lowest_of_the_charges_tried_at_fermi_levels": "above 5.77 eV", "formation_energy_in_r2scan_ev": 17.86, "correction_included_in_hse06_ev": 1.33, "bonds_of_the_added_Au": "O at 1.95, O at 2.02, O at 2.19 Å", "atoms_with_most_spin": [{"atom": "Au108", "spin": 0.53}, {"atom": "O6", "spin": 0.26, "from_the_added_atom_angstrom": 2.2, "bonds": "Si at 1.57, Au at 2.19 Å"}, {"atom": "O40", "spin": 0.12, "from_the_added_atom_angstrom": 2.0, "bonds": "Si at 1.64, Au at 1.95 Å"}], "unpaired_electrons_tried_in_either_method": [1], "starts": {"HSE06": 1, "r²SCAN": 18}, "largest_force_ev_per_angstrom": 0.042, "relaxed_positions_of_atoms_that_moved_over_0.15_angstrom": {"O1": [7.04, 2.33, 7.29], "O2": [3.73, 7.53, 5.36], "O6": [5.75, 2.39, 0.56], "O7": [5.14, 0.37, 2.52], "O10": [11.33, 1.54, 8.91], "O11": [4.65, 2.9, 3.22], "O13": [10.02, 10.06, 6.64], "O17": [2.29, 1.2, 6.82], "O18": [3.39, 10.82, 6.15], "O19": [2.56, 3.81, 0.58], "O21": [8.0, 3.75, 0.09], "O23": [8.04, 1.17, -0.26], "O25": [7.29, 1.05, 5.0], "O29": [10.9, 0.07, 5.06], "O30": [2.82, 1.6, 2.02], "O31": [4.35, 5.44, 3.97], "O34": [9.98, 0.25, 10.72], "O35": [3.2, 1.62, -0.74], "O39": [9.08, 4.51, 2.36], "O40": [5.74, 10.98, 0.29], "O44": [6.73, 4.45, 3.45], "O45": [9.93, 8.07, 8.25], "O46": [5.99, 10.69, 6.02], "O49": [6.2, 2.42, 9.68], "O50": [2.3, 9.98, 9.34], "O51": [0.57, 3.13, 7.46], "O52": [8.49, 6.18, 4.27], "O54": [6.39, 9.09, 1.47], "O56": [3.58, 0.96, 4.52], "O57": [0.26, 8.66, 10.2], "O58": [9.94, 2.3, 1.09], "O59": [5.43, 7.63, 3.28], "O60": [0.87, 1.83, 0.36], "O62": [8.3, 10.59, 4.79], "O63": [6.2, 10.57, 3.35], "O64": [8.38, 7.98, 6.17], "O68": [0.0, 11.27, 9.96], "O70": [1.13, 11.33, 4.76], "Si73": [6.51, 2.23, 11.24], "Si74": [2.8, 0.16, 5.66], "Si80": [5.44, 10.55, 1.85], "Si83": [6.79, 11.17, 4.67], "Si88": [9.49, 0.91, 0.34], "Si89": [4.76, 10.91, 7.03], "Si92": [4.95, 6.83, 4.56], "Si96": [2.46, 2.18, 0.54], "Si98": [0.26, 0.63, 4.64], "Si101": [5.27, 4.1, 4.01], "Si103": [-0.42, 0.86, 10.72], "Si105": [4.08, 1.4, 3.02], "Au108": [4.81, 0.55, -0.17]}}], "notes_on_the_results": {"warnings": ["HSE06 often shares a hole between two O in silica, as at five of our six sites of Al there, where spin resonance finds it on one."]}}